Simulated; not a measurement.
{"step": "SiIN(C(CH3)(NCH3))(CH3)* → Me-amd* + SiI*", "abbreviations": {"Me-amd": "N,N'-dimethylacetamidinate, C4H9N2"}, "face": "CoSi₂(111)", "about": "Part of a network of reactions for the thermal atomic layer deposition of CoSi2 on itself. The slab was cut from the crystal at rev-vdW-DF2's lattice (a = 5.349 Å), and is 10.7 Å thick, with its lowest 50% of atoms held and Si outermost. In rev-vdW-DF2 it had the lowest surface energy of 18 endings of 9 low-index faces that aren't polar, each in its smallest cell, at chemical potentials midway between those of the film's equilibria with its two neighbouring solids. In rev-vdW-DF2's tests of this slab with Cl, CO and an adatom, a finer k-mesh than the energies' moved an energy of adsorption by up to 0.02 eV (1.6%), a wider cell (where the site was the same) by 0.01 eV (1.2%), and more held layers by 0.09 eV (7.5%), where the percentages are of those energies' mean size.", "method": "Plane-wave PAW DFT in our DFT code. rev-vdW-DF2 made the structures and vibrations, from starts that learned potentials proposed, and r²SCAN+rVV10, optB88-vdW and RPBE are single points on those structures. optB88-vdW is close kin to rev-vdW-DF2, so their agreement shows little, and RPBE has no dispersion, so it binds large fragments too weakly. A star marks what is adsorbed. Each fragment is alone in its cell on a clean face, where a film that grows is crowded and rough. Energies are electronic, with no zero-point energy unless they say so. The slab is Co36Si72, with its lowest 54 atoms held, in a cell of 1.12 nm² by 27.5 Å, with a dipole correction. Its k-mesh is 2×2 shifted for structures and 3×3 shifted for energies, which are extrapolated from a Gaussian smearing of 0.2 eV. Each energy had a search for lower electronic states. rev-vdW-DF2's also tested for a magnet, and the other methods have spin only where it found one. Wavenumbers are with the slab held still, so by the reduced mass the stretch of a bond to one of its atoms is too low, by up to about half where that atom is much the lighter. Reactants and products are each at their lowest found, and apart, from runs that aren't among those timed here. Atoms count as bonded within 1.22 times the sum of their covalent radii plus 0.1 Å, and hollows of different stacking aren't told apart.", "search": "The learned potential PET-MAD began 18 scans and 40 guesses with the bonds half made, and refined the lowest, which it also tried at 24 other places. Another learned potential climbed from 32 copies of the lowest tops. DFT tried 3 of the lowest paths, and a lower one may exist. Moves between sites and conformers are taken to be faster than the step. One calculator jumped between all these structures, which is the likely cause of any warning on its trajectory's energy.", "known_errors": ["Against 15 barriers of small molecules on Ru, Rh, Ir and NiAl, derived from measurements (three are those of functionals that match molecular beams, one of them RPBE), the mean absolute error was 0.41 eV (46% of the mean size) in rev-vdW-DF2, 0.50 (55%) in r²SCAN+rVV10, 0.35 (39%) in optB88-vdW and 0.16 (18%) in RPBE. On average rev-vdW-DF2 put the 7 from the gas 0.56 eV (77%) too low, the 5 splittings on the surface 0.29 eV (31%) too low and the 3 recombinations 0.28 eV (22%) too high. In rev-vdW-DF2, 29 differences between them of over 0.2 eV (0.87 on average) were 58% off, and 86% had the right sign. So rev-vdW-DF2 missed our pass mark (0.2 eV and 25%, with differences under 50% off and 85% right in sign). RPBE met it. Trends between faces are barely tested. No measured case had a halogen, a precursor or a large ligand, or was on Mo or a silicide.", "A random 162 steps were searched again on PET-MAD alone, about three times as hard and from another seed. In rev-vdW-DF2 its top was over 0.1 eV lower (about 14% of a typical barrier) in 24, and that much higher in 11. Only 10 of the lower ones were converged saddles that lead to the products, and those were at most 0.5 eV lower.", "As a test of the program alone, VASP made r²SCAN+rVV10 single points on the same structures for 1099 steps of smaller fragments without spin. Its barriers differed from our DFT code's by a mean 0.004 eV (0.6% of their mean size), and by at most 0.03."], "outcome": "The top is a saddle that was converged on DFT's forces, with a negative curvature along its mode. DFT relaxations from its two sides gave the structures before and after it. Those could stop at 0.05 eV/Å, so either may be a shelf and no true minimum.", "top_above_the_reactants_eV": {"rev-vdW-DF2": 1.01, "r²SCAN+rVV10": 1.12, "optB88-vdW": 1.07, "RPBE": 1.19, "range": "0.18 eV, 16% of their mean size (0.11 eV without RPBE)"}, "reaction_energy_eV": {"rev-vdW-DF2": 0.2, "r²SCAN+rVV10": -0.06, "optB88-vdW": 0.38, "RPBE": -0.03, "range": "0.44 eV, 263% of their mean size (0.44 eV without RPBE)", "signs": "differ"}, "rates": {"about": "By transition-state theory, at kT/h over the highest in free energy of the top and the two sides, with no tunnelling, diffusion or count of equivalent paths. Where two fragments meet, a constant is per site, and is to be multiplied by both coverages. The adsorbate's atoms vibrate harmonically on a rigid slab, with imaginary modes and those under 50 cm⁻¹ raised to that, which understates the entropy of what is loosely bound.", "°C": [200, 300, 400], "forward": {"rev-vdW-DF2_zero_point_change_to_the_top_eV": -0.03, "rev-vdW-DF2_prefactor_over_the_top_at_300_°C_per_s": "2.1e+12", "log10_rate_constant_per_s": {"rev-vdW-DF2": [1.8, 3.7, 5.0], "r²SCAN+rVV10": [0.7, 2.7, 4.2], "optB88-vdW": [1.2, 3.2, 4.6], "RPBE": [-0.1, 2.1, 3.7], "range": [1.9, 1.6, 1.3], "range_without_RPBE": [1.1, 1.0, 0.8]}}, "backward": {"rev-vdW-DF2_zero_point_change_to_the_top_eV": -0.01, "rev-vdW-DF2_prefactor_over_the_top_at_300_°C_per_s": "1.3e+12", "log10_rate_constant_per_s": {"rev-vdW-DF2": [3.5, 5.0, 6.1], "r²SCAN+rVV10": [-0.3, 1.8, 3.4], "optB88-vdW": [4.8, 6.1, 7.0], "RPBE": [-0.8, 1.5, 3.0], "range": [5.6, 4.6, 4.0], "range_without_RPBE": [5.1, 4.3, 3.6]}}}, "in_rev-vdW-DF2": {"apart": {"SiIN(C(CH3)(NCH3))(CH3)*": "N to 1 Si; Si to 1 Co and 2 Si", "Me-amd*": "N to 1 Co; N to 1 Si", "SiI*": "Si to 3 Co and 4 Si"}, "along_the_path": {"before": {"eV_against_the_top_on_the_structures_mesh": -0.16, "parting_N11–Si16_Å": 1.97, "bonded": "N to 1 Co; N to 1 Si; Si to 1 Co and 3 Si"}, "top": {"eV_against_the_top_on_the_structures_mesh": 0.0, "parting_N11–Si16_Å": 2.46, "bonded": "N to 1 Co; N to 1 Si; Si to 1 Co and 2 Si"}, "after": {"eV_against_the_top_on_the_structures_mesh": -0.34, "parting_N11–Si16_Å": 3.14, "bonded": "N to 1 Co and 1 Si; N to 1 Si; Si to 1 Co and 2 Si; I to 1 Si"}}, "at_the_top": {"bonds_to_the_slab_Å": {"N5–Co(s)": [2.02], "N11–Si(s)": [1.88], "Si16–Co(s)": [2.21], "Si16–Si(s)": [2.39, 2.86]}, "own_bonds_Å": {"C1–N5": 1.48, "N5–C6": 1.31, "C6–C7": 1.5, "C6–N11": 1.38, "N11–C12": 1.48, "Si16–I17": 2.59}, "bader_charge_e": -0.53, "bader_charges_e": {"C1": 0.29, "N5": -1.1, "C6": 0.98, "C7": 0.02, "N11": -1.38, "C12": 0.3, "Si16": 0.51, "I17": -0.41}, "work_function_eV": {"clean": 5.15, "with_it": 3.99}, "d_band_centre_of_the_bonded_atoms_when_clean_eV": -1.26, "largest_move_of_a_slab_atom_Å": 0.39, "wavenumbers_cm-1": "62i 20 33 65 96 118 122 153 166 196 224 228 239 267 274 335 357 369 421 527 563 615 806 948 1003 1011 1072 1091 1109 1116 1144 1309 1357 1381 1406 1406 1418 1428 1433 1449 1456 1525 2923 2936 2952 2985 3000 3009 3031 3040 3095", "structure_Å": "C1 0.00 0.00 2.40; H2 0.92 -0.12 3.00; H3 -0.88 -0.14 3.05; H4 -0.01 -0.80 1.65; N5 -0.03 1.31 1.73; C6 -0.09 2.37 2.52; C7 -0.13 2.30 4.02; H8 0.61 3.00 4.44; H9 -1.12 2.61 4.38; H10 0.08 1.30 4.40; N11 -0.05 3.62 1.94; C12 -0.66 4.74 2.68; H13 -0.50 5.66 2.11; H14 -0.20 4.86 3.67; H15 -1.75 4.58 2.79; Si16 2.24 4.42 1.55; I17 2.63 6.32 3.27; Co(s) 0.01 1.41 -0.29; Si(s) -0.09 3.68 0.07; Co(s) 1.83 4.73 -0.60; Si(s) 3.86 3.52 0.03"}}, "run_times": ["a search for a fragment's poses with the learned potential PET-MAD (125 atoms): 1,318 s on 16 vCPUs (Intel Xeon).", "a search for a step's saddles with the learned potential PET-MAD (125 atoms): 4,301 s on 16 vCPUs (Intel Xeon).", "rev-vdW-DF2 search for a saddle and its ends in our DFT code, with the learned potential PET-MAD choosing the steps, 2 runs (125 atoms): 628 to 875 s each on 16 vCPUs (AMD EPYC).", "rev-vdW-DF2 relaxation of a slab in our DFT code (108 atoms): 32 s on 16 vCPUs (AMD EPYC).", "rev-vdW-DF2 single point on a slab in our DFT code, with a search for lower electronic states, 3 runs (108 to 125 atoms): 19 to 311 s each on 16 vCPUs (AMD EPYC).", "r²SCAN+rVV10 single point on a slab in our DFT code, with a search for lower electronic states, 2 runs (108 to 125 atoms): 115 to 235 s each on 16 vCPUs (AMD EPYC, Intel Xeon).", "optB88-vdW single point on a slab in our DFT code, with a search for lower electronic states, 2 runs (108 to 125 atoms): 45 to 112 s each on 16 vCPUs (AMD EPYC, Intel Xeon).", "RPBE single point on a slab in our DFT code, with a search for lower electronic states, 2 runs (108 to 125 atoms): 34 to 42 s each on 16 vCPUs (AMD EPYC).", "searches for saddles and their ends with a learned potential, and not DFT (125 atoms): 25 s on one shared H100.", "rev-vdW-DF2 force constants of an adsorbate by finite differences in our DFT code, 3 runs (125 atoms): 502 to 739 s each on 16 vCPUs (AMD EPYC)."]}